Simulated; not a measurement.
{"formula": "K6IBr3Cl2", "space_group": "C2/m", "property": "Bader charges", "method": {"name": "r²SCAN+rVV10, with Bader's analysis of the density", "program": "our DFT code", "known_error": "In our tests on over 100 crystals, our DFT code's and VASP's mean charges of an element differed by 0.01 e in the median, and by about 0.3 e at most, in perchlorates, where our DFT code's match a calculation with all the electrons."}, "notes": ["A Bader charge is not an oxidation state: in a salt it's usually smaller, and in an alloy it also counts how the atoms share the space.", "Our own script averages the atoms' charges, and gives any maximum of the density on a bond between two like atoms of a non-metal or metalloid to those atoms.", "The values leave out spin–orbit coupling.", "The remaining notes are on the crystal's structure and ground state.", "The gap of a halide in r²SCAN+rVV10 is typically 25 to 35% too narrow, by our tests.", "With spin–orbit coupling a gap in r²SCAN+rVV10 is usually too narrow, so it needn't be nearer the real one than the gap without."], "values": {"mean_charges_e": {"K": 0.84, "I": -0.8, "Br": -0.84, "Cl": -0.86}, "mean_basin_volumes_Å3": {"K": 22.0, "I": 57.6, "Br": 47.8, "Cl": 41.6}}, "structure": {"cell": {"a": 7.997, "b": 13.841, "c": 7.993, "beta": 109.59}, "sites": [["K", "4i", 0.2708, 0, 0.7542], ["K", "8j", 0.2406, 0.3233, 0.7523], ["I", "2a", 0, 0, 0], ["Br", "2d", 0, 0.5, 0.5], ["Br", "4h", 0, 0.161, 0.5], ["Cl", "4g", 0, 0.3327, 0]], "relaxed_in": "r²SCAN+rVV10", "starting_structure": "a calculated one from the Alexandria database"}, "ground_state": {"method": "r²SCAN+rVV10", "program": "our DFT code", "energy_above_hull_meV_per_atom": 14, "magnetic_order": "none"}, "run_times": {"this_property": ["Our DFT code, r²SCAN+rVV10 single point with Bader charges (12 atoms, 96 k-points): 17 s on 16 vCPUs (Intel Xeon)."]}}